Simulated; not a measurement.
{"formula": "AlN", "space_group": "P6_3mc", "property": "point defect", "of": {"defect": "Fe on Al's site"}, "method": {"name": "r²SCAN supercell at one k-point, searched from several starting structures in PBEsol, corrected for its size, and set against HSE06's band edges, with the energies of the states that are stable or nearly so from a larger supercell of 156 atoms", "program": "VASP 6.6.1, with our DFT code for the band edges and the permittivity, and pydefect 0.10.1 for the correction", "known_error": "Twenty-nine levels of Ti to Cu, nearly all in tetrahedral semiconductors, were 0.2 eV from measured ones on average, but both in gaps of over 3.5 eV were 0.8 too high; formation energies were 0.5 eV off for Schottky and Frenkel pairs, nearly all in halides, and a like calculation of neutral oxygen vacancies was 0.8 eV off; those tests had no larger supercell. This method failed a later check on 3d metals on a host atom's site, though it would have passed without the cases in Ge. It missed 8 of 35 measured levels, and we allowed at most a fifth. With each missed one put at a band edge, it was off by 19% of the gap on average, and a guess of mid-gap by 23%. That leaves out 10 more, which it hadn't been run for. Of the 19 in hosts other than Ge it missed 1, and was off by 10%, against that guess's 24%."}, "notes": ["Charges from +3 to −3 were calculated, in a supercell of 64 atoms whose images lie 9.6 Å apart. There, at one mean-value k-point, away from Γ, VASP relaxed 41 defect structures with PBEsol, and then, with r²SCAN, the best at each charge that the defect held. A relaxation stops, often at its first step in the second functional, once it is predicted to gain under 4 meV more in the first or 8 meV in the second, and that gain is counted. One that runs out of steps may have up to 50 meV left. The size correction (after Kumagai and Oba) uses a static permittivity of 7.7 to 9.1 by axis.", "Where Fe has a partly filled d or f shell, its levels are less sure, since r²SCAN misplaces such a shell.", "The remaining notes are on the crystal's structure and ground state.", "The gap in r²SCAN is typically 20 to 30% too narrow, by our tests."], "caution": "Some of these results are doubtful; see the notes after them.", "structure": {"cell": {"a": 3.107, "c": 4.979}, "sites": [["Al", "2b", "1/3", "2/3", 0], ["N", "2b", "1/3", "2/3", 0.3816]], "relaxed_in": "r²SCAN", "starting_structure": "a measured one from the Crystallography Open Database"}, "values": {"host_band_gap_eV": 5.6, "stable_charges": [2, 1, 0, -1], "transition_levels": [{"charges": "+2/+1", "above_valence_band_eV": 0.35, "below_conduction_band_eV": 5.25}, {"charges": "+1/0", "above_valence_band_eV": 0.99, "below_conduction_band_eV": 4.61}, {"charges": "0/-1", "above_valence_band_eV": 3.74, "below_conduction_band_eV": 1.86}], "formation_energy_with_fermi_level_at_valence_band_top_eV": {"+3": 0.15, "+2": 0.1, "+1": 0.45, "0": 1.44, "-1": 5.18, "-2": 10.81}, "formation_energy_with_fermi_level_in_mid_gap_eV": 1.44, "growth_for_these_energies": {"favours_the_defect": "most", "chemical_potentials_from_elements_at_0_K_eV": {"Fe": 0.0, "Al": -2.23}, "in_equilibrium_with": ["elemental Fe", "N₂ gas at 1000 K and 1 bar"]}, "unpaired_electrons": {"+2": 3, "+1": 4, "0": 5, "-1": 4}, "capture_of_a_carrier": {"charge_before": -1, "captures": "hole", "zero_phonon_line_eV": 3.74, "relaxation_energy_eV": 0.62, "mean_phonon_energy_meV": 84, "huang_rhys_factor": 7.4, "classical_barrier_to_nonradiative_capture_eV": 3.91, "emission_peak_if_radiative_eV": 3.12, "emission_width_at_300_K_eV": 0.56}}, "measured": ["Measured on AlN (P63mc): defect level above the valence band 3 eV (polycrystal, for Fe, acceptor, (-/0) transition, Al site, PL excitation spectroscopy).", "Measured on AlN (P63mc): defect level above the valence band 3 eV (for Fe, acceptor, (-/0), Al site, photoluminescence excitation spectroscopy).", "Measured on AlN (P63mc): defect level above the valence band 3 eV (polycrystal, for Fe, acceptor, (-/0) transition, photoluminescence excitation spectroscopy)."], "ground_state": {"method": "r²SCAN", "program": "our DFT code", "energy_above_hull_meV_per_atom": 0, "magnetic_order": "none"}, "notes_on_the_results": {"notes": ["Aligned by the mean electrostatic potential, HSE06's valence-band top lies 0.67 eV below r²SCAN's, and its conduction-band bottom 0.02 eV above r²SCAN's, whose gap is 4.91 eV with the supercell's settings. Unless it is said below, a deep level stays put while those edges move, so its depth changes by that edge's shift.", "With r²SCAN, VASP also relaxed the states that are stable or nearly so in a larger supercell, of 156 atoms whose images lie 12.3 Å apart, and corrected them likewise. That changed their energies by −0.09 eV at +3, +0.02 eV at +2, −0.01 eV at +1, 0.00 eV at 0, −0.01 eV at −1 and −0.04 eV at −2. The results include those changes, while the structures, the relaxation that follows a capture and any other state's energy are the first cell's. Counting from the valence-band top, the first cell alone gave (+2/+1) at 0.38 eV; (+1/0) at 0.98 eV; (0/−1) at 3.75 eV.", "At a charge of −1, with four unpaired electrons and 93% of the atoms' spin on one Fe, it has 4 N at 2.03 to 2.05 Å, where Al had 4 N at 1.89 Å. At a charge of 0, with five unpaired electrons and 86% of the atoms' spin on one Fe, it has 4 N at 1.96 Å, where Al had 4 N at 1.89 Å. At a charge of +1, with four unpaired electrons and 86% of the atoms' spin on one Fe, it has 4 N at 1.87 to 1.92 Å, where Al had 4 N at 1.89 Å. At a charge of +2, with three unpaired electrons and 90% of the atoms' spin on one Fe, it has 4 N at 1.84 Å, where Al had 4 N at 1.89 Å.", "At a charge of −1 the defect can capture a hole from the valence-band top, which frees 3.74 eV. The atoms then move, by 0.7 amu^½ Å in mass-weighted distance, and give 0.62 eV to phonons, so the emission peaks at 3.12 eV. Of that relaxation, 0.26 eV is the correction for the cell's size, mostly for the ions' polarisation beyond it. The motion and its forces are only those within the cell. By the forces that set off that motion, the phonons' mean energy is 84 meV, and so the Huang–Rhys factor is 7.4. That makes the band 0.54 eV wide at half its height in the cold, and 0.56 eV at 300 K. The two states' parabolas cross 3.9 eV up, which is the classical barrier to capture without light. Any error in HSE06's gap passes into these energies. Stiff modes rule the phonons' mean energy, so the Huang–Rhys factor is a lower bound. This isn't the light of a transition within Fe's own d or f shells, which wasn't calculated. In our tests in GaN, this method's emission peaks were 0.15 to 0.9 eV too low.", "With the Fermi level at the valence-band top, the formation energy is 17.45 eV at a charge of −3. By these runs that charge is never stable, and in a larger cell the defect may not keep it.", "N₂ is taken as no richer than at 1000 K and 1 bar, and all else is at 0 K. With the Fermi level less than 0.41 eV below the conduction-band bottom its energy is below zero, so it would form until it had pushed the Fermi level back.", "At a charge of +3, where it isn't stable, the last carriers may be the band's own, which only so small a cell holds near the defect. The size correction reaches 2.1 eV in the first supercell, so the energy at a charge of +3 is less sure. The level (+2/+1) lies inside r²SCAN's own valence band, and would leave the gap if it moved with that edge to HSE06's. Only the nearest neighbours are listed, so longer bonds may be left out. HSE06 often makes so wide a gap too narrow, by a few tenths of an eV or, in the widest, by over 2 eV, so levels may lie further from one edge or both than is given, and one just inside the true gap may be missed. The edges' error also passes into the formation energies of charged states, and of those with a shallow or localised carrier.", "The functionals r²SCAN and HSE06 agree that this defect can turn positive (a donor level) or negative (an acceptor level), but not on its charges: in r²SCAN it is stable at a charge of +2, +1, 0 and −1; in HSE06 at +1, 0 and −1. A level counts here however deep it is, and needn't dope the crystal. Of the levels that can be compared, (+1/0) differs most: r²SCAN and HSE06 put it 18% and 7% of the way up their gaps, and differ by 11% of the gap. These results aren't independent: the hybrid starts from r²SCAN's structures and spins and tries no other charge, and r²SCAN takes HSE06's band edges. The defect wasn't calculated in DD-RSH-CAM.", "Across a series of dopants on Al's site in this crystal, r²SCAN, HSE06 and DD-RSH-CAM mostly agree on the trend of the levels that all three give as values. Among 11 dopants, 52 pairs of those levels have the same charges and lie at least 5% of the gap apart in some functional, and all three put 49 of these pairs in the same order. That leaves out any level that one of them doesn't settle, on which they may agree less. On whether a dopant can turn positive, negative, both or neither anywhere in the gap, they agree for 10 of the 13 whose stable charges all three give.", "The remaining notes are on the crystal's structure and ground state.", "Only estimates put some other structures of this formula higher, so one may still be lower. They rest partly on a stored DFT result in our DFT code's r²SCAN, and partly on structures that a learned potential relaxed, and DFT didn't."]}, "run_times": {"this_property": ["Our DFT code, r²SCAN single point (4 atoms, 320 k-points): 4 s on 4 vCPUs (AMD EPYC).", "Our DFT code, HSE06 single point (4 atoms, 144 k-points): 3 s on 16 vCPUs (AMD EPYC).", "Our DFT code, r²SCAN single point with band energies (4 atoms, 600 k-points, bands at 4 k-points): 4 s on 4 vCPUs (AMD EPYC).", "Our DFT code, r²SCAN DFPT Γ-point phonons, permittivity and Born charges with their ground state (4 atoms, 320 k-points, further k-points of its own for the field's response): 8 s on 4 vCPUs (Intel Xeon).", "pydefect, finite-size charge corrections, 49 runs: 2 to 3 s each on 4 vCPUs, summing to 1.7 min.", "Its runs, timed or not, include those on the perfect crystal, and any on an element, but not those behind its hull of competing phases."]}}